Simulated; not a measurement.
{"formula": "Y3InO6", "space_group": "R-3", "property": "point defect", "of": {"defect": "interstitial Y"}, "method": {"name": "DD-RSH-CAM supercell at one k-point, with the atoms held where r²SCAN left them after a search in PBEsol, and corrected for its size", "program": "VASP 6.6.1, with our DFT code for the band gap and the permittivities, and pydefect 0.10.1 for the correction", "known_error": "This sort of defect wasn't checked systematically, but donors' levels deeper than 0.1 eV were 0.4 eV from measured ones on average, and anion vacancies' 0.2 eV."}, "notes": ["Charges from +3 to −1 were calculated, in a supercell of 60 atoms whose images lie 9.5 Å apart. There, at one mean-value k-point, away from Γ, VASP relaxed twelve defect structures with PBEsol, and then, with r²SCAN, the best at each charge that the defect held. A relaxation stops, often at its first step in the second functional, once it is predicted to gain under 4 meV more in the first or 8 meV in the second, and that gain is counted. One that runs out of steps may have up to 50 meV left. The size correction (after Kumagai and Oba) uses a static permittivity of 10.5 to 12.1 by axis.", "Each charge's spin was chosen at a k-point that splits degenerate levels, and in PBEsol unless another came close there, so a higher one may be the true one. Only its likeliest places were calculated, so a lower one may have been missed. Only the nearest neighbours are listed, so longer bonds may be left out.", "In our tests on nine oxides of Zn, Cd or main-group metals, DD-RSH-CAM's gap was always wider than the measured one, by 0.7 eV on average. So this gap may be too wide, and levels may lie nearer one edge or both than is given.", "The remaining notes are on the crystal's structure and ground state.", "The gap in r²SCAN is typically 20 to 30% too narrow, by our tests."], "caution": "The crystal's structure or ground state is in some doubt; see the notes after the results.", "values": {"host_band_gap_eV": 6.58, "stable_charges": [3, 1, 0, -1], "further_charges_may_be_stable": true, "transition_levels": [{"charges": "+3/+1", "above_valence_band_eV": 4.07, "below_conduction_band_eV": 2.51}, {"charges": "+1/0", "above_valence_band_eV": 5.26, "below_conduction_band_eV": 1.32}, {"charges": "0/-1", "above_valence_band_eV": 5.81, "below_conduction_band_eV": 0.77}]}, "structure": {"cell": {"a": 9.52, "c": 11.063}, "sites": [["Y", "18f", 0.0407, 0.2665, 0.2065], ["In", "3a", 0, 0, 0], ["In", "3b", 0, 0, 0.5], ["O", "18f", 0.0267, 0.2136, 0.4028], ["O", "18f", 0.028, 0.1872, 0.8752]], "relaxed_in": "r²SCAN", "starting_structure": "a calculated one from the Alexandria database"}, "ground_state": {"method": "r²SCAN", "program": "our DFT code", "energy_above_hull_meV_per_atom": 9, "magnetic_order": "none"}, "notes_on_the_results": {"notes": ["VASP then ran DD-RSH-CAM on five of the defect's structures and on the perfect cell, with the atoms held. Those are the states that were stable in r²SCAN or might become so, and the hybrid hasn't tested any other charge. The valence-band top is the perfect cell's highest level, moved by r²SCAN's step from its k-point to the true top, and the gap of 6.6 eV is DD-RSH-CAM's by our DFT code. DD-RSH-CAM's share of exact exchange falls from 100% at short range to 26% at long range, which is the inverse of the crystal's electronic permittivity, and is half way between at 0.3 Å.", "As the Fermi level rises through the gap, the defect's charge goes from +3 to +1, then 0, then −1. (+3/+1) lies 4.07 eV above the valence-band top and 2.51 eV below the conduction-band bottom. It takes more than one electron at once, but there the charge +2 lies 0.07 eV higher, so near that a negative U isn't shown. (+1/0) lies 5.26 eV above the valence-band top and 1.32 eV below the conduction-band bottom. (0/−1) lies 5.81 eV above the valence-band top and 0.77 eV below the conduction-band bottom.", "Counting from the valence-band top, the study from r²SCAN's energies, in HSE06's gap of 5.2 eV, has (+3/+1) at 2.94 eV; (+1/0) at 4.25 eV; (0/−1) at 4.78 eV. That puts (+3/+1) 2.26 eV, (+1/0) 0.96 eV and (0/−1) 0.42 eV below HSE06's conduction-band bottom.", "At a charge of +3, it has 6 O at 2.16 to 2.34 Å. At a charge of +1, it has 6 O at 2.16 to 2.52 Å, and one In atom has moved 1.6 Å away from it. At a charge of 0, with one unpaired electron and 65% of the atoms' spin on one In and one Y, it has 6 O at 2.18 to 2.60 Å, and one In atom has moved 1.3 Å away from it. At a charge of −1, it has 6 O at 2.20 to 2.66 Å, and one In atom has moved 1.2 Å away from it.", "The remaining notes are on the crystal's structure and ground state.", "Learned potentials relaxed some other structures of this formula and put them higher, and DFT didn't calculate them, so one may still be lower."]}, "run_times": {"this_property": ["Our DFT code, r²SCAN DFPT permittivity and Born charges with their ground state (20 atoms, 32 k-points, further k-points of its own for the field's response): 38 s on 4 vCPUs (Intel Xeon 6975P-C).", "Our DFT code, RPA@r²SCAN dielectric matrix at one q-point with its ground state (20 atoms, 4 k-points, 1,208 empty bands, 150 eV screening cutoff): 20 s on 16 vCPUs (AMD EPYC).", "Our DFT code, DD-RSH-CAM single point (20 atoms, 3×3×3 k-mesh): 29 s on 16 vCPUs (AMD EPYC).", "Our DFT code, DD-RSH-CAM's screened stand-in single point with band energies (20 atoms, 3×3×3 k-mesh, bands at 2 k-points): 50 s on 16 vCPUs (AMD EPYC).", "Our DFT code, r²SCAN single point (20 atoms, 32 k-points): 5 s on 4 vCPUs (AMD EPYC 9R45).", "Our DFT code, HSE06 single point with band energies (20 atoms, 3×3×3 k-mesh, bands at 2 k-points): 82 s on 16 vCPUs (AMD EPYC).", "Our DFT code, r²SCAN single point with band energies (20 atoms, 81 k-points, bands at 4 k-points): 15 s on 4 vCPUs (Intel Xeon Platinum 8259CL).", "Our DFT code, r²SCAN DFPT Γ-point phonons, permittivity and Born charges with their ground state (20 atoms, 32 k-points, further k-points of its own for the field's response): 24 s on 16 vCPUs (AMD EPYC).", "pydefect, finite-size charge corrections, 18 runs: 1 to 2 s each on 4 vCPUs, summing to 35 s.", "Its runs, timed or not, include those on the perfect crystal, and the semilocal search for the defect's structures."]}}